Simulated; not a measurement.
{"formula": "NiPd4Cu5", "space_group": "P4/mmm", "property": "electric field gradients and quadrupole couplings", "method": {"name": "r²SCAN", "program": "our DFT code", "known_error": "In our tests on 74 crystals, none a known magnet or with a U, 83 quadrupole couplings lay typically 10% from the measured ones, but small ones can be far off, and in four salts with nearly degenerate d orbitals Fe's Mössbauer splittings were mostly 1.6 to 3 times too large."}, "notes": ["The gradients are for atoms at rest. Vzz is the tensor's principal value of largest size. A coupling is the size of eQVzz/h, for the isotope's tabulated quadrupole moment Q (Stone, IAEA, INDC(NDS)-0833, 2021). A site's number counts its element's sites in the structure's order.", "The gradient at Ni is less sure than the known error says. In our repeats of gradients over 0.3 × 10²¹ V/m² that passed our other checks, our DFT code's and VASP's sizes differed by over a quarter at 17 of 48 sites of Ni and 12 of 44 of Ir, against 4% of all others.", "The gradients are those of the magnetic state, whose order, uneven filling of the orbitals or slight distortion can give a site a gradient or an asymmetry that the structure's symmetry forbids. Where it makes a site's atoms differ, the largest is given. An NQR line leaves out the hyperfine field of that order, which would split it.", "The remaining notes are on the crystal's structure and ground state.", "r²SCAN can give a metal moments that are too large, or that the real one lacks, and can choose the wrong order."], "caution": "Some of these results are doubtful; see the notes after them.", "structure": {"cell": {"a": 2.951, "c": 14.696}, "sites": [["Ni", "1a", 0, 0, 0], ["Pd", "2g", 0, 0, 0.1897], ["Pd", "2g", 0, 0, 0.3967], ["Cu", "1d", 0.5, 0.5, 0.5], ["Cu", "2h", 0.5, 0.5, 0.087], ["Cu", "2h", 0.5, 0.5, 0.2938]], "relaxed_in": "r²SCAN", "starting_structure": "a calculated one from the Alexandria database"}, "values": {"sites": {"Ni": {"Vzz_1e21_V_per_m2": -5.87, "asymmetry": 0.0, "isotope": "61Ni", "quadrupole_coupling_size_MHz": 23.0, "highest_NQR_line_MHz": 11.5}, "Pd1": {"Vzz_1e21_V_per_m2": 0.72, "asymmetry": 0.0, "isotope": "105Pd", "quadrupole_coupling_size_MHz": 11.6, "highest_NQR_line_MHz": 3.47}, "Pd2": {"Vzz_1e21_V_per_m2": 0.79, "asymmetry": 0.0, "isotope": "105Pd", "quadrupole_coupling_size_MHz": 12.6, "highest_NQR_line_MHz": 3.79}, "Cu1": {"Vzz_1e21_V_per_m2": -0.34, "asymmetry": 0.0, "Vzz_axis": "along c", "isotope": "63Cu", "quadrupole_coupling_size_MHz": 1.83, "highest_NQR_line_MHz": 0.913}, "Cu2": {"Vzz_1e21_V_per_m2": -0.26, "asymmetry": 0.0, "Vzz_axis": "along c (towards a neighbouring Cu)", "isotope": "63Cu", "quadrupole_coupling_size_MHz": 1.37, "highest_NQR_line_MHz": 0.683}, "Cu3": {"Vzz_1e21_V_per_m2": -0.25, "asymmetry": 0.0, "Vzz_axis": "along c", "isotope": "63Cu", "quadrupole_coupling_size_MHz": 1.33, "highest_NQR_line_MHz": 0.665}}}, "ground_state": {"method": "r²SCAN", "program": "our DFT code", "energy_above_hull_meV_per_atom": 35, "magnetic_order": "ferromagnetic", "kind_of_order_is_decided_in_this_method": false}, "notes_on_the_results": {"notes": ["At Cu1, a coarser mesh of k-points changes the gradient by 8%.", "By Löwdin's projections, Cu1's d orbitals hold 9.77 electrons, and dxy + dx²−y² − (dxz + dyz)/2 − dz² is −0.01, with z along the axis of Vzz; Cu2's d orbitals hold 9.75 electrons, and dxy + dx²−y² − (dxz + dyz)/2 − dz² is +0.01, with z along the axis of Vzz; Cu3's d orbitals hold 9.77 electrons, and dxy + dx²−y² − (dxz + dyz)/2 − dz² is 0.00, with z along the axis of Vzz. These counts move charge from anions to cations, so they compare only between sites with like neighbours, and to about 0.03 electron. A positive imbalance makes Vzz more positive, but uneven p orbitals, which aren't counted, often outweigh it.", "The gradient at Pd1 and Pd2 is what is left of large parts that cancel. In our repeats of gradients over 0.3 × 10²¹ V/m² that passed our other checks, our DFT code's and VASP's sizes differed by over a quarter at 3 of 36 sites of Pd and 12 of 55 of Pt.", "At Ni, Pd1 and Pd2, a coarser mesh of k-points may change the gradient by up to a quarter, or by 0.04 × 10²¹ V/m² where it is small.", "The remaining notes are on the crystal's structure and ground state.", "The magnetic order is undecided, since the lowest states are too close to rank with confidence."]}, "run_times": {"this_property": ["Our DFT code, r²SCAN single point with electric field gradients, 2 runs (10 atoms, spin-polarised): 84 s (1,350 k-points) and 2.1 min (3,136 k-points) on 16 vCPUs (AMD EPYC).", "Our DFT code, r²SCAN single point (10 atoms, 1,024 k-points, spin-polarised): 70 s on 16 vCPUs (AMD EPYC).", "Together these used 75 vCPU-minutes."]}}